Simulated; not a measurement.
{"formula": "ReOF2", "space_group": "C2/m", "property": "relaxed structure and formation energy", "method": {"name": "r²SCAN+rVV10", "program": "our DFT code", "known_error": "On layered crystals in our tests, it missed measured formation enthalpies by 0.08 eV per atom and volumes by 1.9% on average; but in 131 F-rich crystals, r²SCAN+rVV10, mostly without a U, made every volume smaller than the measured one, by 6% on average. Its competing phases and elements may have used any of our builds. Put on one zero, their energies agreed within 0.13 meV per atom in nine of ten, but about one magnetic run in fifty ended in another state."}, "notes": ["The values with spin–orbit coupling rest on a further run, with no atom moved. All the others leave it out. In our tests on six compounds, our DFT code and VASP differed by 0.01 eV per atom on average in the coupling's effect on the formation energy.", "The hull is built from a list of measured and predicted phases of these elements, in the same method. Most of those were relaxed by a learned potential and then loosely by DFT, which in a few left the potential's cell as it was.", "In our tests the cohesive energies of 22 transition metals missed by 0.4 eV per atom on average, and a compound carries its elements' errors in proportion.", "The states at the Fermi level are averaged over about 0.1 eV.", "A label such as F1 counts that element's sites, in the structure's order.", "The formation energy is relative to hcp Re, O₂ molecules and F₂ molecules.", "Our list of phases has no other structure of this formula, so none was compared."], "values": {"formation_energy_eV_per_atom": -1.997, "energy_above_hull_meV_per_atom": 61, "cohesive_energy_eV_per_atom": 5.15, "band_gap_eV": 0.0, "states_at_fermi_level_per_eV_per_atom": 0.16, "unenhanced_sommerfeld_coefficient_mJ_per_K2_per_mol_of_atoms": 0.37, "density_g_per_cm3": 7.33, "volume_Å3_per_atom": 13.6, "magnetic_order": "none", "formation_energy_with_spin_orbit_eV_per_atom": -1.983, "band_gap_with_spin_orbit_eV": 0.0, "states_at_fermi_level_with_spin_orbit_per_eV_per_atom": 0.15, "dimensions_of_bonding": 2, "is_polar": false, "nearest_neighbours_Å": {"Re–F": 1.86, "Re–O": 1.86}, "neighbours": {"Re": "3 F (1 at 1.86, 1 at 1.94 and 1 at 2.39 Å), 2 O at 1.86 Å and 1 Re at 2.28 Å", "O": "2 Re at 1.86 Å (168° apart)", "F1": "2 Re at 1.94 and 2.39 Å (109° apart)", "F2": "1 Re at 1.86 Å"}, "lowest_mixture_of_other_formulas": [{"formula": "ReF4", "space_group": "P-1", "share_of_atoms": 0.625, "formation_energy_eV_per_atom": -2.28, "structure_is_from": "our own calculations"}, {"formula": "ReO2", "space_group": "Pbcn", "share_of_atoms": 0.375, "formation_energy_eV_per_atom": -1.69, "structure_is_from": "the Materials Project"}], "energy_above_that_mixture_meV_per_atom": 61}, "structure": {"cell": {"a": 12.432, "b": 3.705, "c": 5.434, "beta": 119.64}, "sites": [["Re", "4i", 0.0471, 0, 0.365], ["O", "4i", 0.4483, 0, 0.6638], ["F", "4i", 0.1026, 0, 0.0029], ["F", "4i", 0.2119, 0, 0.6501]], "relaxed_in": "r²SCAN+rVV10", "before_relaxation": {"source": "a calculated one from the Open Quantum Materials Database", "space_group": "C2/m", "cell": {"a": 11.331, "b": 3.714, "c": 5.44, "beta": 118.35}, "sites": [["Re", "4i", 0.0481, 0, 0.3584], ["O", "4i", 0.4506, 0, 0.6726], ["F", "4i", 0.1162, 0, 0.0019], ["F", "4i", 0.2255, 0, 0.6523]]}}, "notes_on_the_results": {"notes": ["DFT reaches this structure both by itself and after a learned potential has taken the relaxation's first steps. No distortion of lower symmetry was looked for, except any that an order of spins or orbitals brings, so the crystal may be unstable against one.", "Through its 2 O and 3 F, Re shares an edge with 1 Re, and corners with 2 Re (Re–O–Re 168°).", "The strongest bonds, judged by their lengths, form layers, and the shortest contact between those is F–F at 2.83 Å.", "The relaxed crystal is itself among the listed phases, one from OQMD.", "No lower state came from starting with parallel or opposed spins.", "Its electrons could fill whole bands, but these overlap the next by at least 1.25 eV."]}, "run_times": {"relaxation_and_ground_state": ["The learned potential PET-MAD, first guess at the structure, which DFT may not use (8 atoms): 13 s on 4 vCPUs (AMD EPYC).", "Our DFT code, r²SCAN+rVV10 single point, 8 runs (8 atoms): from 6 s (160 k-points, light settings) to 14 s (160 k-points, spin-polarised, light settings) on 4 vCPUs (Intel Xeon), summing to 70 s.", "Our DFT code, r²SCAN+rVV10 single point, 4 runs (16 atoms, spin-polarised, light settings): from 4 s (100 k-points) to 8 s (96 k-points) on 16 vCPUs (AMD EPYC), summing to 24 s.", "Our DFT code, r²SCAN+rVV10 relaxation, 4 runs (8 atoms): from 6 s (135 k-points, 8 steps) to 22 s (972 k-points, 9 steps) on 16 vCPUs (AMD EPYC), summing to 48 s.", "Our DFT code, r²SCAN+rVV10 single point with band energies (8 atoms, 432 k-points, bands at 524 k-points): 11 s on 16 vCPUs (AMD EPYC).", "Our DFT code, r²SCAN+rVV10 single point with density of states (8 atoms, 225 k-points, 1,800-point k-mesh for the density of states): 7 s on 16 vCPUs (AMD EPYC).", "Our DFT code, r²SCAN+rVV10+SOC single point with density of states (8 atoms, 225 k-points, 1,800-point k-mesh for the density of states): 22 s on 16 vCPUs (AMD EPYC).", "Together these used 35 vCPU-minutes."]}}